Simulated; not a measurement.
{"formula": "La8PdCu2", "space_group": "C2/m", "property": "orbital make-up of the electronic states", "method": {"name": "r²SCAN, with Löwdin's projections of the states", "program": "our DFT code", "known_error": "In our tests on 61 crystals, our DFT code and VASP agreed within 0.05 eV on a centre and 1 point on a share nine times in ten, but another choice of orbitals often changes a share by 10 to 60% of itself, and typically moves a centre by 0.1 eV, or by 0.3 for an early metal's d and 0.7 for a metal's p."}, "notes": ["Our DFT code projects the states on free atoms' orbitals, made orthogonal by Löwdin's method, and our own script averages over energy, so counts and shares are approximate.", "A shell's centre is the mean energy of the middle 80% of its filled states, over all its element's atoms, and its marks are the means around their 10% and 90% points. Its count includes its share of the bonds, so a formally empty shell has one too.", "Energies are from the Fermi level, and states are counted down to −12 eV, or −17 for La 5d. A shell may have gaps between its marks, so its centre is a mean and needn't be a level. Weight in a distant band can pull a mark far out, and the centre too.", "Densities of states are of both spins, and are converged to about 5%, except beside narrow peaks and in dips. Those at the Fermi level are averaged over about 0.1 eV, so beside a steep edge they take in its tail.", "The rest of the states lies in shells that aren't named, such as most elements' outer s, or in no orbital, as between the atoms. Most metals' empty p shells aren't projected on, so their neighbours' counts and shares take in part of that weight.", "The d shell of La is wide enough to take in part of the neighbours' states, so its weight in the filled states and at the Fermi level can be too high.", "The f shell of La is empty in the free atom, so its count is mixed in from other states, and its weight in the filled states and at the Fermi level depends much on the projection."], "structure": {"cell": {"a": 18.775, "b": 5.196, "c": 6.97, "beta": 103.62}, "sites": [["La", "4i", 0.087, 0, 0.4533], ["La", "4i", 0.1702, 0, -0.0186], ["La", "4i", 0.3025, 0, 0.6505], ["La", "4i", 0.4678, 0, 0.2069], ["Pd", "2a", 0, 0, 0], ["Cu", "4i", 0.316, 0, 0.2507]], "relaxed_in": "r²SCAN", "starting_structure": "a calculated one from the Alexandria database"}, "values": {"filled_shells": {"La 5d": {"electrons_per_atom": 2.3, "centre_eV": -1.26, "lower_mark_eV": -3.4, "upper_mark_eV": -0.2}, "La 4f": {"electrons_per_atom": 0.1, "centre_eV": -1.12, "lower_mark_eV": -3.3, "upper_mark_eV": -0.1}, "Pd 4d": {"electrons_per_atom": 9.2, "centre_eV": -3.33, "lower_mark_eV": -3.6, "upper_mark_eV": -2.8}, "Cu 3d": {"electrons_per_atom": 9.6, "centre_eV": -3.23, "lower_mark_eV": -3.4, "upper_mark_eV": -3.1}}, "states_at_the_fermi_level_per_eV_per_atom": 0.88, "mean_states_per_eV_per_atom_in_ranges_from_the_fermi_level": {"−1.5 to 0 eV": 1.05, "−0.3 to 0 eV": 0.96, "0 to 0.3 eV": 0.92, "0 to 1.5 eV": 1.45}, "shares_at_the_fermi_level_percent": {"La 5d": 73, "La 4f": 9, "Pd 4d": 2, "Cu 3d": 2, "the rest": 15}, "states_at_the_fermi_level_per_eV_per_atom_of_its_element": {"La 5d": 0.88, "La 4f": 0.1, "Pd 4d": 0.18, "Cu 3d": 0.087}}, "ground_state": {"method": "r²SCAN", "program": "our DFT code", "energy_above_hull_meV_per_atom": 29, "magnetic_order": "none"}, "notes_on_the_results": {"notes": ["Within 1.5 eV of the Fermi level the density of states, per eV and atom and averaged over about 0.1 eV, is highest (2.35) at the upper end of that range. Within 1.5 eV of the Fermi level it is lowest (0.88) at −0.05 eV."]}, "run_times": {"this_property": ["Our DFT code, r²SCAN single point with density of states (11 atoms, 294 k-points, 1,690-point k-mesh for the density of states): 95 s on 16 vCPUs (AMD EPYC)."]}}